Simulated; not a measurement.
{"formula": "GeSi2S6", "space_group": "C2/c", "property": "Seebeck coefficient against doping and temperature", "of": {"carriers": "electrons"}, "method": {"name": "Boltzmann equation at a constant relaxation time, on r²SCAN's bands with spin–orbit coupling", "program": "The DFT code and BoltzTraP2 26.3.1", "known_error": "In our only tests with gaps over 1 eV in r²SCAN, on three oxides and TiCoSb, whose gaps reach 2.2 eV, it fell short of all 14 measured coefficients, typically by a third. Our checks add no k-points between the lines that a note describes, so a value can occasionally be off by several times what they show, above all where many bands cross near an edge, as in a supercell."}, "notes": ["Each mass is that of one parabolic band with as many electrons and the same conductivity or Seebeck coefficient.", "The values without an axis are for grains of all orientations side by side. In so low a symmetry the axes are the conductivity's principal ones, which are found anew at each doping and temperature.", "While one sign of carrier conducts, the coefficient depends on how the relaxation time changes with energy, and not on its length. The second set of values has scattering in proportion to the density of states, which in doped crystals missed measurements by more, nearly always falling short, and sometimes had the wrong sign.", "Doping only moves the Fermi level in the static crystal's bands, which is crude at 10²¹ per cm³. Phonon drag and polarons are left out, and whether the crystal can be so doped or so heated isn't calculated.", "The remaining notes are on the crystal's structure and ground state.", "The gap in r²SCAN is typically 20 to 30% too narrow, by our tests."], "values": {"net_doping_per_cm3": [1e+18, 1e+19, 1e+20, 1e+21], "seebeck_coefficient_microvolt_per_K": {"300 K": [-458, -266, -125, -63], "600 K": [-607, -412, -235, -98], "900 K": [-681, -484, -292, -118]}, "seebeck_coefficient_with_scattering_by_density_of_states_microvolt_per_K": {"300 K": [-393, -201, -39, -34], "600 K": [-496, -300, -119, -54], "900 K": [-575, -377, -190, -77]}, "seebeck_coefficient_by_axis_microvolt_per_K": {"best conducting": {"300 K": [-465, -273, -136, -76], "600 K": [-628, -432, -256, -112], "900 K": [-702, -504, -312, -131]}, "second": {"300 K": [-445, -252, -98, -26], "600 K": [-559, -363, -182, -49], "900 K": [-623, -426, -234, -69]}, "third": {"300 K": [-456, -264, -124, -21], "600 K": [-587, -391, -210, -43], "900 K": [-644, -446, -253, -64]}}, "conductivity_over_relaxation_time_1e18_per_ohm_m_s": {"300 K": [0.041, 0.4, 3.5, 22], "600 K": [0.031, 0.31, 2.8, 20], "900 K": [0.025, 0.24, 2.3, 19]}, "conductivity_over_relaxation_time_by_axis_1e18_per_ohm_m_s": {"best conducting": {"300 K": [0.07, 0.7, 6.4, 51], "600 K": [0.059, 0.59, 5.6, 48], "900 K": [0.052, 0.52, 5.0, 45]}, "second": {"300 K": [0.032, 0.31, 2.4, 8.7], "600 K": [0.019, 0.19, 1.6, 6.8], "900 K": [0.012, 0.12, 1.0, 5.5]}, "third": {"300 K": [0.021, 0.2, 1.7, 7.8], "600 K": [0.015, 0.14, 1.3, 6.5], "900 K": [0.01, 0.1, 0.93, 5.4]}}, "undoped_seebeck_coefficient_microvolt_per_K": {"900 K": -387}, "undoped_seebeck_coefficient_with_scattering_by_density_of_states_microvolt_per_K": {"900 K": -665}, "undoped_seebeck_coefficient_by_axis_microvolt_per_K": {"best conducting": {"900 K": -562}, "second": {"900 K": 213}, "third": {"900 K": -651}}, "undoped_conductivity_over_relaxation_time_1e18_per_ohm_m_s": {"900 K": 1.7e-05}, "undoped_conductivity_over_relaxation_time_by_axis_1e18_per_ohm_m_s": {"best conducting": {"900 K": 3.2e-05}, "second": {"900 K": 1.2e-05}, "third": {"900 K": 5.9e-06}}, "undoped_carriers_of_each_sign_per_cm3": {"900 K": 440000000000000.0}, "fermi_level_above_the_conduction_band_bottom_eV": {"300 K": [-0.07, -0.01, 0.09, 0.23], "600 K": [-0.22, -0.1, 0.04, 0.21], "900 K": [-0.4, -0.22, -0.04, 0.19]}, "conductivity_mass_in_electron_masses": {"300 K": [0.69, 0.7, 0.8, 1.3], "600 K": [0.91, 0.92, 1.0, 1.4], "900 K": [1.1, 1.2, 1.2, 1.5]}, "seebeck_mass_in_electron_masses": {"300 K": [0.76, 0.78, 1.0, 2.1], "600 K": [1.2, 1.2, 1.4, 1.8], "900 K": [1.4, 1.4, 1.5, 1.5]}, "highest_power_factor_over_relaxation_time_1e10_W_per_m_K2_s": {"300 K": 11, "600 K": 23, "900 K": 30}, "doping_at_that_power_factor_per_cm3": {"300 K": 5e+20, "600 K": 5e+20, "900 K": 5e+20}, "seebeck_coefficient_at_that_power_factor_microvolt_per_K": {"300 K": -87, "600 K": -138, "900 K": -168}, "with_a_coefficient_of_at_least_100_microvolt_per_K": {"highest_power_factor_over_relaxation_time_1e10_W_per_m_K2_s": {"300 K": 9.5}, "doping_at_that_power_factor_per_cm3": {"300 K": 3e+20}, "seebeck_coefficient_at_that_power_factor_microvolt_per_K": {"300 K": -101}}, "gap_of_these_bands_eV": 2.06}, "structure": {"cell": {"a": 12.438, "b": 12.749, "c": 5.824, "beta": 116.71}, "sites": [["Ge", "4e", 0, 0.2118, 0.25], ["Si", "8f", 0.2203, 0.4191, 0.3531], ["S", "8f", 0.0993, 0.1031, 0.5835], ["S", "8f", 0.1194, 0.2913, 0.1137], ["S", "8f", 0.1698, 0.4324, 0.6561]], "relaxed_in": "r²SCAN", "starting_structure": "a calculated one from the Alexandria database"}, "ground_state": {"method": "r²SCAN", "program": "dft", "energy_above_hull_meV_per_atom": 64, "magnetic_order": "none"}, "notes_on_the_results": {"notes": ["The bands have a gap of 2.06 eV, against a gap of 2.06 eV without spin–orbit coupling.", "Within 0.3 eV of their bottom, the conduction bands have minima at the zone-boundary point k = (0, 1, 0) (one valley) and at a point near k = (0.25, 0, −0.33) (2 valleys, 0.14 eV higher). Here k is in the reciprocal axes of the conventional cell. Valleys with a barrier of under 15 meV between them count as one. Where two bands cross, the interpolation can make the crossing look like a valley.", "The sums count the calculated bands' states within 1.2 eV of the band edges, with BoltzTraP2's limit on the Fermi function's argument (fd._FD_XMAX) set to 60. For the second set, our script finds the mean squared velocity at each energy in bins of 0.005 meV, on up to eight randomly shifted k-meshes.", "BoltzTraP2 interpolated the bands from 3,085 k-points that symmetry leaves distinct, and misses further points near the edges by about 1 meV. The crystal's lattice planes lie up to 8.4 Å apart, so each k-point near a band edge was put on a line of 16 across the zone, at right angles to those planes. As a check, the sums were repeated with lines of half as many, with other random shifts. That changes the given tables of Seebeck coefficients and conductivities by 1% or less, with a coefficient's size taken as at least 86 μV/K and at most 500.", "The undoped values hang on the gap, and the coefficient above all on the assumption that electrons and holes have the same relaxation time. At 900 K they hold only for a perfect crystal, since a real one's defects can outnumber so few carriers. At 300 and 600 K so few carriers cross the gap that they aren't given.", "The highest power factor is sought among the dopings of 10¹⁷ to 10²¹ per cm³ that give the coefficient the carriers' own sign, and leave the Fermi level within 0.5 eV of the gap. At 300 K its coefficient is under 100 μV/K in size, so the carriers' own conduction of heat would leave a poor thermoelectric."]}, "run_times": {"this_property": ["r²SCAN+SOC single point with band energies, 3 runs (18 atoms, 24 k-points): from 26 s (bands at 32 k-points) to 1.8 min (bands at 185 k-points) on 16 vCPUs (Intel Xeon), summing to 3.0 min.", "r²SCAN+SOC single point with band energies, 12 runs (18 atoms, 24 k-points): from 2.0 min to 7.2 min (both of those: bands at 235 k-points) on 16 vCPUs (Intel Xeon), summing to 48 min.", "BoltzTraP2, band interpolation and Boltzmann transport, 2 runs (18 atoms, 11 bands): 18 s (1,481 irreducible k-points) and 68 s (3,085 irreducible k-points) on 4 vCPUs (AMD EPYC).", "BoltzTraP2, band interpolation and search for valleys (18 atoms, 11 bands, 270 irreducible k-points): 3 s on 4 vCPUs (AMD EPYC).", "Together these used 14 vCPU-hours."]}}